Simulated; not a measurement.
{"formula": "Sc4GeC2S", "space_group": "P-6m2", "property": "electric field gradients and quadrupole couplings", "method": {"name": "r²SCAN", "program": "dft", "known_error": "In our tests on 74 crystals, 83 quadrupole couplings of various elements lay typically 10% from the measured ones, and within 25% four times in five, though small ones can be far off."}, "notes": ["The gradients are for atoms at rest. Vzz is the tensor's principal value of largest size. A coupling is the size of eQVzz/h, for the isotope's tabulated quadrupole moment Q (Stone, IAEA, INDC(NDS)-0833, 2021). A site's number counts its element's sites in the structure's order."], "caution": "Some of these results are doubtful; see the notes after them.", "structure": {"cell": {"a": 3.387, "c": 12.944}, "sites": [["Sc", "2g", 0, 0, 0.363], ["Sc", "2h", "1/3", "2/3", 0.1736], ["Ge", "1a", 0, 0, 0], ["C", "2i", "2/3", "1/3", 0.2674], ["S", "1d", "1/3", "2/3", 0.5]], "relaxed_in": "r²SCAN", "starting_structure": "a calculated one from the Open Quantum Materials Database"}, "values": {"sites": {"Sc1": {"Vzz_1e21_V_per_m2": -0.01}, "Sc2": {"Vzz_1e21_V_per_m2": 0.65, "asymmetry": 0.0, "Vzz_axis": "along c", "isotope": "45Sc", "quadrupole_coupling_size_MHz": 3.46, "highest_NQR_line_MHz": 0.742}, "Ge": {"Vzz_1e21_V_per_m2": -27.9, "asymmetry": 0.0, "isotope": "73Ge", "quadrupole_coupling_size_MHz": 132, "highest_NQR_line_MHz": 22.1}, "C": {"Vzz_1e21_V_per_m2": 0.37, "asymmetry": 0.0}, "S": {"Vzz_1e21_V_per_m2": 2.55, "asymmetry": 0.0, "isotope": "33S", "quadrupole_coupling_size_MHz": 4.28, "highest_NQR_line_MHz": 2.14}}}, "ground_state": {"method": "r²SCAN", "program": "dft", "energy_above_hull_meV_per_atom": 27, "magnetic_order": "none"}, "notes_on_the_results": {"notes": ["At Ge, C and S, a coarser mesh of k-points may change the gradient by up to a quarter, or by 0.04 × 10²¹ V/m² where it is small.", "At Sc1 the asymmetry comes out as 0.00, with Vzz along c, and 45Sc's coupling and highest NQR line as 0.031 and 0.007 MHz. Only Vzz is given as a value, and it shows only that the gradient is near zero, since in a metal so small a one may be mostly the k-mesh's noise."]}, "run_times": {"this_property": ["r²SCAN single point with electric field gradients (8 atoms, 4,032 k-points): 14 s on 16 vCPUs (AMD EPYC).", "r²SCAN single point with electric field gradients (8 atoms, 1,805 k-points): 24 s on 4 vCPUs (AMD EPYC).", "Together these used 5.3 vCPU-minutes."]}}